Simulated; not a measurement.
{"formula": "Pd8Pt2Te", "space_group": "C2/m", "property": "orbital make-up of the electronic states", "method": {"name": "r²SCAN, with Löwdin's projections of the states", "program": "our DFT code", "known_error": "In our tests on 61 crystals, our DFT code and VASP agreed within 0.05 eV on a centre and 1 point on a share nine times in ten, but another choice of orbitals often changes a share by 10 to 60% of itself, and typically moves a centre by 0.1 eV, or by 0.3 for an early metal's d and 0.7 for a metal's p."}, "notes": ["Our DFT code projects the states on free atoms' orbitals, made orthogonal by Löwdin's method, and our own script averages over energy, so counts and shares are approximate.", "A shell's centre is the mean energy of the middle 80% of its filled states, over all its element's atoms, and its marks are the means around their 10% and 90% points. Its count includes its share of the bonds, so a formally empty shell has one too.", "Energies are from the Fermi level, and states are counted down to −12 eV, or −17 for Te 5s and Te 5p. A shell may have gaps between its marks, so its centre is a mean and needn't be a level. Weight in a distant band can pull a mark far out, and the centre too.", "Densities of states are of both spins, and are converged to about 5%, except beside narrow peaks and in dips. Those at the Fermi level are averaged over about 0.1 eV, so beside a steep edge they take in its tail.", "The rest of the states lies in shells that aren't named, such as most elements' outer s, or in no orbital, as between the atoms. Most metals' empty p shells aren't projected on, so their neighbours' counts and shares take in part of that weight.", "These states are calculated without spin–orbit coupling, which would split Pt 5d and Te 5p."], "structure": {"cell": {"a": 14.297, "b": 3.991, "c": 6.15, "beta": 103.86}, "sites": [["Pd", "4i", 0.0914, 0, 0.4557], ["Pd", "4i", 0.1831, 0, 0.9066], ["Pd", "4i", 0.3616, 0, 0.8159], ["Pd", "4i", 0.4538, 0, 0.2732], ["Pt", "4i", 0.2726, 0, 0.3661], ["Te", "2a", 0, 0, 0]], "relaxed_in": "r²SCAN", "starting_structure": "a calculated one from the Alexandria database"}, "values": {"filled_shells": {"Pd 4d": {"electrons_per_atom": 9.3, "centre_eV": -2.61, "lower_mark_eV": -4.8, "upper_mark_eV": -0.6}, "Pt 5d": {"electrons_per_atom": 9.0, "centre_eV": -2.85, "lower_mark_eV": -5.0, "upper_mark_eV": -0.4}, "Te 5s": {"electrons_per_atom": 1.7, "centre_eV": -12.65, "lower_mark_eV": -13.5, "upper_mark_eV": -3.9}, "Te 5p": {"electrons_per_atom": 3.7, "centre_eV": -5.56, "lower_mark_eV": -6.9, "upper_mark_eV": -1.7}}, "states_at_the_fermi_level_per_eV_per_atom": 1.05, "mean_states_per_eV_per_atom_in_ranges_from_the_fermi_level": {"−1.5 to 0 eV": 1.59, "−0.3 to 0 eV": 1.6, "0 to 0.3 eV": 0.73, "0 to 1.5 eV": 0.45}, "shares_at_the_fermi_level_percent": {"Pd 4d": 63, "Pt 5d": 26, "Te 5p": 3, "Te 5s": 1, "the rest": 6}, "states_at_the_fermi_level_per_eV_per_atom_of_its_element": {"Pd 4d": 0.92, "Pt 5d": 1.51, "Te 5s": 0.14, "Te 5p": 0.39}}, "ground_state": {"method": "r²SCAN", "program": "our DFT code", "energy_above_hull_meV_per_atom": 22, "magnetic_order": "none"}, "notes_on_the_results": {"notes": ["Within 1.5 eV of the Fermi level the density of states, per eV and atom and averaged over about 0.1 eV, is highest (1.84) at −0.30 eV. Within 1.5 eV of the Fermi level it is lowest (0.29) at +1.10 eV."]}, "run_times": {"this_property": ["Our DFT code, r²SCAN single point with density of states (11 atoms, 486 k-points, 3,179-point k-mesh for the density of states): 80 s on 16 vCPUs (AMD EPYC)."]}}